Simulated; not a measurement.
{"formula": "BaNdGaO4", "space_group": "P2_12_12_1", "property": "point defect", "of": {"defect": "Gd on Nd's site"}, "method": {"name": "HSE06 supercell at one k-point, with the atoms held where r²SCAN left them after a search in PBEsol, and corrected for its size, with the 4f electrons of Gd held in the core, as many as Gd³⁺ has", "program": "VASP 6.6.1, with our DFT code for the band gap and the permittivities, and pydefect 0.10.1 for the correction", "known_error": "This sort of defect wasn't checked systematically, but donors' levels deeper than 0.1 eV were 0.3 eV from measured ones on average, and anion vacancies' 0.5 eV; any level at which the 4f shell of Gd gains or loses an electron is missing, and so is any charge that needs one."}, "notes": ["Charges from +2 to −2 were calculated, in a supercell of 112 atoms whose images lie 12.2 Å apart. There, at one mean-value k-point, away from Γ, VASP relaxed 18 defect structures with PBEsol, and then, with r²SCAN, the best at each charge that the defect held. A relaxation stops, often at its first step in the second functional, once it is predicted to gain under 4 meV more in the first or 8 meV in the second, and that gain is counted. One that runs out of steps may have up to 50 meV left. The size correction (after Kumagai and Oba) uses a static permittivity of 17.2 to 19.2 by axis.", "An electron that might trap itself beside it wasn't sought.", "The remaining notes are on the crystal's structure and ground state.", "Nd is calculated as trivalent, with its 4f electrons held in the core, so their moment and levels are left out. Its PAW file is pslibrary's, regenerated with an added f projector that was set by agreement with VASP.", "The gap in r²SCAN is usually too narrow, but the 4f levels that are left out, above all Pr's and Tb's, can really lie inside a wide gap, and make the real one narrower still."], "caution": "Some of these results are doubtful; see the notes after them.", "structure": {"cell": {"a": 5.861, "b": 7.113, "c": 9.942}, "sites": [["Ba", "4a", 0.0058, 0.0797, 0.4211], ["Nd", "4a", 0.0136, 0.2476, 0.7996], ["Ga", "4a", 0.0134, 0.5347, 0.4172], ["O", "4a", 0.0009, 0.9017, 0.9227], ["O", "4a", 0.1648, 0.7504, 0.4707], ["O", "4a", 0.2436, 0.4469, 0.3036], ["O", "4a", 0.2445, 0.9859, 0.183]], "relaxed_in": "r²SCAN", "starting_structure": "a measured one from the Crystallography Open Database"}, "values": {"stable_charges": null, "transition_levels": null}, "ground_state": {"method": "r²SCAN", "program": "our DFT code", "energy_above_hull_meV_per_atom": 0, "magnetic_order_without_4f_moments": "none"}, "notes_on_the_results": {"notes": ["VASP then ran HSE06 on five of the defect's structures and on the perfect cell, with the atoms held. Those are the states that were stable in r²SCAN or might become so, and the hybrid hasn't tested any other charge. The valence-band top is the perfect cell's highest level, moved by r²SCAN's step from its k-point to the true top, and the gap of 5.5 eV is HSE06's by our DFT code. The 4f electrons of Nd are held in the core, so any band edge, level or trapping that they would bring is left out.", "Its levels in HSE06 aren't settled, since the study in r²SCAN, with self-interaction taken out, traps a hole on it, and the hybrid binds it less than that study does, and by under 0.6 eV if at all, on a structure from that study.", "Counting from the valence-band top, the study from r²SCAN's energies, in the same gap, has (+2/+1) unsettled at 0.04 eV; (+1/0) at 0.71 eV; (0/−2) at 4.51 eV. That study's energy at a charge of +1 isn't plain r²SCAN's, whose self-interaction tends to spread a carrier. The trapped hole's energy is taken from its orbital, as calculated in the same structure without that carrier. Not all of that study's levels are settled.", "These further numbers aren't settled. By HSE06's own states, at +2, +1, 0, −1 and −2, the metastable (+1/0) lies 0.40 eV above the valence-band top, (+2/0) lies 0.53 eV above the valence-band top and (0/−2) lies 0.88 eV below the conduction-band bottom."]}, "run_times": {"this_property": ["Our DFT code, r²SCAN single point (28 atoms, 24 k-points): 18 s on 4 vCPUs (AMD EPYC).", "Our DFT code, HSE06 single point with band energies (28 atoms, 18 k-points, bands at 2 k-points): 4.8 min on 16 vCPUs (Intel Xeon).", "Our DFT code, r²SCAN single point with band energies (28 atoms, 60 k-points, bands at 4 k-points): 39 s on 4 vCPUs (AMD EPYC).", "Our DFT code, r²SCAN DFPT Γ-point phonons, permittivity and Born charges with their ground state (28 atoms, 24 k-points, 96-point k-mesh for the field's response in a reduced basis): 17 min on 16 vCPUs (AMD EPYC).", "pydefect, finite-size charge corrections, 29 runs: 2 to 7 s each on 4 vCPUs, summing to 96 s.", "Its runs, timed or not, include those on the perfect crystal, and the semilocal search for the defect's structures."]}}